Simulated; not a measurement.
{"formula": "LaHBrF", "space_group": "R-3m", "property": "orbital make-up of the electronic states", "method": {"name": "r²SCAN+rVV10, with Löwdin's projections of the states", "program": "our DFT code", "known_error": "In our tests on 61 crystals, our DFT code and VASP agreed within 0.05 eV on a centre and 1 point on a share nine times in ten, but another choice of orbitals often changes a share by 10 to 60% of itself, and typically moves a centre by 0.1 eV, or by 0.3 for an early metal's d and 0.7 for a metal's p."}, "notes": ["Our DFT code projects the states on free atoms' orbitals, made orthogonal by Löwdin's method, and our own script averages over energy, so counts and shares are approximate.", "A shell's centre is the mean energy of the middle 80% of its filled states, over all its element's atoms, and its marks are the means around their 10% and 90% points. Its count includes its share of the bonds, so a formally empty shell has one too.", "What a shell has below the lowest energy that is counted, as in the 2s bands of N, O and F, is left out, so its count can be short.", "Energies are from the valence-band top, and states are counted down to −12 eV. A shell may have gaps between its marks, so its centre is a mean and needn't be a level. Weight in a distant band can pull a mark far out, and the centre too.", "The shares of the highest filled and the lowest empty state are means over any states that are degenerate with them. Those within 0.3 eV can differ, since a flatter band nearby can outweigh that state.", "The rest of the states lies in shells that aren't named, such as most elements' outer s, or in no orbital, as between the atoms. Most metals' empty p shells aren't projected on, so their neighbours' counts and shares take in part of that weight.", "The d shell of La is wide enough to take in part of the neighbours' states, so its weight in the filled states can be too high.", "The f shell of La is empty in the free atom, so its count is mixed in from other states, and its weight in the filled states depends much on the projection.", "r²SCAN puts the empty f levels of La too low, so their share of the lowest empty states can be too high.", "These states are calculated without spin–orbit coupling, which would split Br 4p.", "The remaining notes are on the crystal's structure and ground state.", "The gap of a halide in r²SCAN+rVV10 is typically 25 to 35% too narrow, by our tests."], "structure": {"cell": {"a": 4.049, "c": 32.221}, "sites": [["La", "6c", 0, 0, 0.1106], ["H", "6c", 0, 0, 0.4457], ["Br", "6c", 0, 0, 0.2852], ["F", "6c", 0, 0, 0.1874]], "relaxed_in": "r²SCAN+rVV10", "starting_structure": "a calculated one, made by putting other elements into a structure from the Materials Project or the Crystallography Open Database and relaxing it with the learned potential PET-OMat"}, "values": {"filled_shells": {"La 5d": {"electrons_per_atom": 1.4, "centre_eV": -2.13, "lower_mark_eV": -5.1, "upper_mark_eV": -0.5}, "La 4f": {"electrons_per_atom": 0.2, "centre_eV": -1.58, "lower_mark_eV": -4.7, "upper_mark_eV": -0.3}, "H 1s": {"electrons_per_atom": 1.1, "centre_eV": -1.02, "lower_mark_eV": -2.5, "upper_mark_eV": -0.3}, "Br 4p": {"electrons_per_atom": 5.3, "centre_eV": -1.21, "lower_mark_eV": -2.1, "upper_mark_eV": -0.5}, "F 2p": {"electrons_per_atom": 5.5, "centre_eV": -4.55, "lower_mark_eV": -5.2, "upper_mark_eV": -3.5}}, "shares_within_0.3_eV_of_the_valence_band_top_percent": {"Br 4p": 63, "H 1s": 21, "La 5d": 8, "La 4f": 5, "F 2p": 2, "the rest": 3}, "shares_within_0.3_eV_of_the_conduction_band_bottom_percent": {"La 4f": 81, "La 5d": 14, "F 2p": 1, "Br 4p": 1, "the rest": 3}, "shares_of_the_highest_filled_state_percent": {"Br 4p": 71, "H 1s": 17, "La 4f": 7, "La 5d": 2, "F 2p": 1, "the rest": 2}, "shares_of_the_lowest_empty_state_percent": {"La 4f": 59, "La 5d": 33, "F 2p": 3, "Br 4p": 1, "the rest": 5}}, "ground_state": {"method": "r²SCAN+rVV10", "program": "our DFT code", "energy_above_hull_meV_per_atom": 19, "magnetic_order": "none"}, "run_times": {"this_property": ["Our DFT code, r²SCAN+rVV10 single point with density of states (8 atoms, 7×7×7 k-mesh, 16×16×16 k-mesh for the density of states): 15 s on 16 vCPUs (AMD EPYC)."]}}